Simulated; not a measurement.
{"material": "PbTiO₃/PbHf₀.₂₅Ti₀.₇₅O₃ on PbTiO₃(001)", "family": "junctions of perovskite oxides", "design": {"substrate": "PbTiO3", "face": "001", "first": "PbTiO3", "second": "PbHf0.25Ti0.75O3"}, "junction": "PbTiO₃/PbHf₀.₂₅Ti₀.₇₅O₃ on PbTiO₃(001)", "structure": "perovskite", "substrate": "PbTiO₃", "face": "(001)", "method": {"program": "dft", "version": "0.2.0 for most permittivities and relaxations of superlattices", "settings": "PAW at 520 eV. Each layer is relaxed in r²SCAN as a strained bulk crystal. Its band edges are those of a dielectric-dependent hybrid, which is PBE0 with its share of exact exchange set once to the inverse of the layer's electronic permittivity in r²SCAN. r²SCAN adds the shifts from a finer k-mesh and from spin–orbit coupling. The potentials at the atoms of an r²SCAN superlattice line up the two layers, whose middles are held while the interfaces relax, and the barriers are the mean of its two interfaces'."}, "check_against_measurements": {"summary": "The barrier for holes was compared with five measured junctions (Schafranek et al., 2011; Treske et al., 2015; Baniecki et al., 2017; Kim et al., 2019; Hoffmann et al., 2026), which are too few for a verdict. Two of the five are photoemission values that their authors think 0.3 and 0.4 eV too small, and two more junctions were left out since laboratories disagree. Its mean error was 0.58 eV in a value, more than the measured values' mean size of 0.34 eV, and 0.43 eV in a change between two junctions, which beats predicting no change (0.73 eV) only through one of the five. Two barriers calculated as 1.1 eV were measured as 0.16 and 0.30 eV, and one calculated as −0.54 eV as 0.15 eV. HSE06, which hadn't been chosen beforehand, did better on the same five, with 0.37 eV in a value and 0.16 eV in a change. The barrier for electrons did worse than predicting no change, with a mean error of 1.2 eV on six junctions, whose values were derived from valence offsets and gaps, or from tunnelling fits that their authors call underestimates (Kim et al., 2017 and 2019; Cho et al., 2021). Alloys and the gaps are unchecked.", "properties": {"barrier for holes": {"bar": "missed, with too few cases, an error in a change of 0.43 eV, against a bar of 0.35 and 0.73 for predicting no change, and an error in a value of 0.58 eV, against a bar of 0.17", "least_change_taken_as_resolved": "0.75 eV"}}, "failed": {"barrier for electrons": "an error in a change of 0.83 eV, against a bar of 0.13 and 0.27 for predicting no change"}}, "warnings": "An alloy is one small ordered cell, the interfaces are undoped, and the atoms don't vibrate. Whether a layer could be grown, or would relax its strain, separate or take another structure, is untested. Each bulk layer keeps a centre of inversion, so a ferroelectric is calculated unpolarised. The superlattice's free planes can polarise. In five junctions with a titanate, barring their moves in the plane changed the r²SCAN line-up by up to 0.05 eV. Relaxed in the DFT code's r²SCAN, eleven alloys' lattice constants lay from 0.1% below to 0.8% above the interpolated ones, so an alloy's strains can be out by that much. Two B cations in equal amounts are in rock-salt order, whose gap may be far from a random alloy's. The layers share an AO plane at one interface and a BO₂ plane at the other, and the barriers are the mean of the two. Those planes leave no charge even where the cations' valences differ, so any electron gas is left out.", "definitions": "The barrier for electrons is the second layer's conduction edge less the first's, and that for holes is the first's valence edge less the second's. Of the four methods, the last is the result, and the only one that the check against measurements speaks of. The substrate only sets the lattice in the plane. Strain is positive under tension, against a lattice that in an alloy is interpolated linearly between calculated ones.", "barriers_from_the_first_layer_into_the_second_eV": {"r²SCAN": {"electrons": -0.014, "holes": -0.043}, "HSE06": {"electrons": -0.019, "holes": -0.034}, "dielectric-dependent hybrid": {"electrons": 0.016, "holes": -0.004}, "that hybrid with spin–orbit coupling": {"electrons": 0.026, "holes": -0.005}}, "calculated_alignment": "between straddling and staggered, as one barrier is under 0.1 eV", "layers": [{"material": "PbTiO₃", "is_an_ordered_model_of_an_alloy": false, "strains_along_the_cell_vectors_in_the_plane_percent": [0.0, 0.0], "principal_strains_in_the_plane_percent": [-0.0, -0.0], "strain_along_the_growth_percent": -0.04, "mean_bonds_A": {"Ti–O": 1.969}, "mean_B_O_B_angles_degrees": {"in the plane": 175.1, "across the plane": 173.2}, "electronic_permittivity_r2scan": 7.59, "share_of_exact_exchange": 0.132, "orbitals_of_the_edges_r2scan": {"valence": {"O 2p": 0.735, "Pb 6s": 0.264}, "conduction": {"Ti 3d": 0.999}}, "gap_eV": {"r²SCAN": 1.869, "HSE06": 2.681, "dielectric-dependent hybrid": 2.5, "that hybrid with spin–orbit coupling": 2.467}, "structure_before_relaxing_A": {"symbols": ["O", "O", "O", "O", "O", "O", "O", "O", "O", "O", "O", "O", "Ti", "Ti", "Ti", "Ti", "Pb", "Pb", "Pb", "Pb"], "cell": [[5.564, 0.0, 0.0], [0.0, 5.564, 0.0], [0.0, 0.0, 7.869]], "positions": [[1.2519, 1.5301, -0.196717], [4.0339, 1.2519, 0.196717], [1.5301, 4.3121, -0.196717], [4.3121, 4.0339, 0.196717], [0.278211, 0.0, 1.96725], [2.503789, 2.782, 1.96725], [1.2519, 1.5301, 4.131217], [4.0339, 1.2519, 3.737783], [1.5301, 4.3121, 4.131217], [4.3121, 4.0339, 3.737783], [-0.278211, 0.0, 5.90175], [3.060211, 2.782, 5.90175], [0.0, 0.0, 0.0], [2.782, 2.782, 0.0], [0.0, 0.0, 3.9345], [2.782, 2.782, 3.9345], [2.782, 0.0, 1.96725], [0.0, 2.782, 1.96725], [2.782, 0.0, 5.90175], [0.0, 2.782, 5.90175]]}, "structure_after_relaxing_A": {"symbols": ["O", "O", "O", "O", "O", "O", "O", "O", "O", "O", "O", "O", "Ti", "Ti", "Ti", "Ti", "Pb", "Pb", "Pb", "Pb"], "cell": [[5.564, 0.0, 0.0], [0.0, 5.564, 0.0], [0.0, 0.0, 7.865504]], "positions": [[1.386644, 1.395378, 7.780727], [4.168644, 1.386622, 0.084777], [1.395356, 4.177378, 7.780727], [4.177356, 4.168622, 0.084777], [0.11745, 0.000307, 1.966376], [2.66455, 2.782307, 1.966376], [1.386644, 1.395378, 4.017528], [4.168644, 1.386622, 3.847975], [1.395356, 4.177378, 4.017528], [4.177356, 4.168622, 3.847975], [5.44655, -0.000307, 5.899128], [2.89945, 2.781693, 5.899128], [-0.0, 0.0, 0.0], [2.782, 2.782, 0.0], [-0.0, 0.0, 3.932752], [2.782, 2.782, 3.932752], [2.786169, -0.000458, 1.966376], [-0.004169, 2.781542, 1.966376], [2.777831, 0.000458, 5.899128], [0.004169, 2.782458, 5.899128]]}}, {"material": "PbHf₀.₂₅Ti₀.₇₅O₃", "is_an_ordered_model_of_an_alloy": true, "strains_along_the_cell_vectors_in_the_plane_percent": [-1.12, -1.12], "principal_strains_in_the_plane_percent": [-1.12, -1.12], "strain_along_the_growth_percent": 1.34, "mean_bonds_A": {"Hf–O": 2.065, "Ti–O": 1.972}, "mean_B_O_B_angles_degrees": {"in the plane": 166.7, "across the plane": 175.8}, "electronic_permittivity_r2scan": 7.1, "share_of_exact_exchange": 0.141, "orbitals_of_the_edges_r2scan": {"valence": {"O 2p": 0.743, "Pb 6s": 0.253}, "conduction": {"Ti 3d": 0.999}}, "gap_eV": {"r²SCAN": 1.812, "HSE06": 2.628, "dielectric-dependent hybrid": 2.513, "that hybrid with spin–orbit coupling": 2.488}, "structure_before_relaxing_A": {"symbols": ["O", "O", "O", "O", "O", "O", "O", "O", "O", "O", "O", "O", "Hf", "Ti", "Ti", "Ti", "Pb", "Pb", "Pb", "Pb"], "cell": [[5.564, 0.0, 0.0], [0.0, 5.564, 0.0], [0.0, 0.0, 8.010935]], "positions": [[1.2519, 1.5301, -0.200293], [4.0339, 1.2519, 0.200293], [1.5301, 4.3121, -0.200293], [4.3121, 4.0339, 0.200293], [0.278173, 0.0, 2.002734], [2.503827, 2.782, 2.002734], [1.2519, 1.5301, 4.205761], [4.0339, 1.2519, 3.805175], [1.5301, 4.3121, 4.205761], [4.3121, 4.0339, 3.805175], [-0.278173, 0.0, 6.008202], [3.060173, 2.782, 6.008202], [0.0, 0.0, 0.0], [2.782, 2.782, 0.0], [0.0, 0.0, 4.005468], [2.782, 2.782, 4.005468], [2.782, 0.0, 2.002734], [0.0, 2.782, 2.002734], [2.782, 0.0, 6.008202], [0.0, 2.782, 6.008202]]}, "structure_after_relaxing_A": {"symbols": ["O", "O", "O", "O", "O", "O", "O", "O", "O", "O", "O", "O", "Hf", "Ti", "Ti", "Ti", "Pb", "Pb", "Pb", "Pb"], "cell": [[5.564, 0.0, 0.0], [0.0, 5.564, 0.0], [0.005245, -0.015025, 8.063316]], "positions": [[1.188185, 1.669602, 8.017445], [3.879086, 1.182752, 0.041521], [1.690159, 4.366223, 8.021795], [4.38106, 3.879373, 0.045871], [0.07425, -0.003487, 2.076646], [2.707203, 2.778982, 2.032438], [1.459657, 1.319201, 4.076061], [4.239914, 1.449513, 3.987587], [1.329331, 4.099462, 4.075729], [4.109588, 4.229774, 3.987254], [5.494995, -0.011538, 5.98667], [2.862041, 2.769993, 6.030878], [-0.0, 0.0, -0.0], [2.782, 2.782, -0.0], [0.002622, -0.007513, 4.031658], [2.784622, 2.774487, 4.031658], [2.776967, -0.007449, 2.076732], [0.027463, 2.777309, 2.077135], [2.792278, -0.007576, 5.986584], [-0.022218, 2.771665, 5.986181]]}}], "superlattice": {"thicknesses_A": {"PbHf₀.₂₅Ti₀.₇₅O₃": 22.2, "PbTiO₃": 25.6}, "atoms_held": [1, 3, 6, 8, 11, 14, 17, 20, 23, 26, 29, 31, 34, 36, 39, 42, 45, 48, 51, 53, 56, 59, 63, 66, 70, 73, 76, 79, 82, 85, 89, 92, 95, 98, 102, 105, 108, 111, 115, 118], "structure_before_relaxing_A": {"symbols": ["O", "O", "O", "O", "O", "O", "O", "O", "O", "O", "O", "O", "O", "O", "O", "O", "O", "O", "O", "O", "O", "O", "O", "O", "O", "O", "O", "O", "O", "O", "O", "O", "O", "Hf", "Hf", "Hf", "Ti", "Ti", "Ti", "Ti", "Ti", "Ti", "Ti", "Ti", "Pb", "Pb", "Pb", "Pb", "Pb", "Pb", "Pb", "Pb", "Pb", "Pb", "Pb", "O", "O", "O", "O", "O", "O", "O", "O", "O", "O", "O", "O", "O", "O", "O", "O", "O", "O", "O", "O", "O", "O", "O", "O", "O", "O", "O", "O", "O", "O", "O", "O", "O", "O", "O", "O", "O", "O", "O", "Ti", "Ti", "Ti", "Ti", "Ti", "Ti", "Ti", "Ti", "Ti", "Ti", "Ti", "Ti", "Ti", "Pb", "Pb", "Pb", "Pb", "Pb", "Pb", "Pb", "Pb", "Pb", "Pb", "Pb", "Pb", "Pb"], "cell": [[5.564, 0.0, 0.0], [0.0, 5.564, 0.0], [0.014424, -0.041319, 47.737007]], "positions": [[1.197364, 1.643308, 47.691136], [1.188185, 1.669602, 8.017445], [1.19343, 1.654577, 16.080761], [3.884331, 1.167727, 8.104837], [3.889576, 1.152702, 16.168153], [1.699338, 4.339929, 47.695486], [1.690159, 4.366223, 8.021795], [1.695404, 4.351198, 16.085111], [4.386305, 3.864348, 8.109187], [4.39155, 3.849323, 16.172503], [0.07425, 5.560513, 2.076646], [0.079495, 5.545488, 10.139962], [0.08474, 5.530463, 18.203278], [2.707203, 2.778982, 2.032438], [2.712448, 2.763957, 10.095754], [2.717693, 2.748932, 18.15907], [1.459657, 1.319201, 4.076061], [1.464902, 1.304176, 12.139377], [1.470147, 1.289151, 20.202693], [4.239914, 1.449513, 3.987587], [4.245159, 1.434488, 12.050903], [4.250404, 1.419463, 20.114219], [1.329331, 4.099462, 4.075729], [1.334576, 4.084437, 12.139045], [1.339821, 4.069412, 20.202361], [4.109588, 4.229774, 3.987254], [4.114833, 4.214749, 12.05057], [4.120078, 4.199724, 20.113886], [5.494995, 5.552462, 5.98667], [5.50024, 5.537437, 14.049986], [2.862041, 2.769993, 6.030878], [2.867286, 2.754968, 14.094194], [2.872531, 2.739943, 22.15751], [0.0, 0.0, 0.0], [0.005245, 5.548975, 8.063316], [0.01049, 5.53395, 16.126632], [2.787245, 2.766975, 8.063316], [2.79249, 2.75195, 16.126632], [0.002622, 5.556487, 4.031658], [0.007867, 5.541462, 12.094974], [0.013112, 5.526437, 20.15829], [2.784622, 2.774487, 4.031658], [2.789867, 2.759462, 12.094974], [2.795112, 2.744437, 20.15829], [2.776967, 5.556551, 2.076732], [2.782212, 5.541526, 10.140048], [2.787457, 5.526501, 18.203364], [0.027463, 2.777309, 2.077135], [0.032708, 2.762284, 10.140451], [0.037953, 2.747259, 18.203767], [2.792278, 5.556424, 5.986584], [2.797523, 5.541399, 14.0499], [5.541782, 2.771665, 5.986181], [5.547027, 2.75664, 14.049497], [5.552272, 2.741615, 22.112813], [1.401068, 1.354059, 24.055718], [1.401068, 1.354059, 31.921222], [1.401068, 1.354059, 39.786726], [4.183068, 1.345303, 24.225272], [4.183068, 1.345303, 32.090776], [4.183068, 1.345303, 39.95628], [4.168644, 1.386622, 0.084777], [1.40978, 4.136059, 24.055718], [1.40978, 4.136059, 31.921222], [1.40978, 4.136059, 39.786726], [4.19178, 4.127303, 24.225272], [4.19178, 4.127303, 32.090776], [4.19178, 4.127303, 39.95628], [4.177356, 4.168622, 0.084777], [0.131874, 5.522988, 26.106871], [0.131874, 5.522988, 33.972375], [0.131874, 5.522988, 41.837879], [2.678974, 2.740988, 26.106871], [2.678974, 2.740988, 33.972375], [2.678974, 2.740988, 41.837879], [1.401068, 1.354059, 28.158023], [1.401068, 1.354059, 36.023527], [1.401068, 1.354059, 43.889031], [4.183068, 1.345303, 27.98847], [4.183068, 1.345303, 35.853974], [4.183068, 1.345303, 43.719478], [1.40978, 4.136059, 28.158023], [1.40978, 4.136059, 36.023527], [1.40978, 4.136059, 43.889031], [4.19178, 4.127303, 27.98847], [4.19178, 4.127303, 35.853974], [4.19178, 4.127303, 43.719478], [5.460974, 5.522374, 22.174119], [5.460974, 5.522374, 30.039623], [5.460974, 5.522374, 37.905127], [5.460974, 5.522374, 45.770631], [2.913874, 2.740374, 30.039623], [2.913874, 2.740374, 37.905127], [2.913874, 2.740374, 45.770631], [0.014424, 5.522681, 24.140495], [0.014424, 5.522681, 32.005999], [0.014424, 5.522681, 39.871503], [2.796424, 2.740681, 24.140495], [2.796424, 2.740681, 32.005999], [2.796424, 2.740681, 39.871503], [2.782, 2.782, 0.0], [0.014424, 5.522681, 28.073247], [0.014424, 5.522681, 35.938751], [0.014424, 5.522681, 43.804255], [2.796424, 2.740681, 28.073247], [2.796424, 2.740681, 35.938751], [2.796424, 2.740681, 43.804255], [2.800593, 5.522223, 26.106871], [2.800593, 5.522223, 33.972375], [2.800593, 5.522223, 41.837879], [0.010255, 2.740223, 26.106871], [5.574255, 2.740223, 33.972375], [5.574255, 2.740223, 41.837879], [2.792255, 5.523139, 22.174119], [2.792255, 5.523139, 30.039623], [2.792255, 5.523139, 37.905127], [2.792255, 5.523139, 45.770631], [0.018593, 2.741139, 30.039623], [0.018593, 2.741139, 37.905127], [0.018593, 2.741139, 45.770631]]}, "structure_after_relaxing_A": {"symbols": ["O", "O", "O", "O", "O", "O", "O", "O", "O", "O", "O", "O", "O", "O", "O", "O", "O", "O", "O", "O", "O", "O", "O", "O", "O", "O", "O", "O", "O", "O", "O", "O", "O", "Hf", "Hf", "Hf", "Ti", "Ti", "Ti", "Ti", "Ti", "Ti", "Ti", "Ti", "Pb", "Pb", "Pb", "Pb", "Pb", "Pb", "Pb", "Pb", "Pb", "Pb", "Pb", "O", "O", "O", "O", "O", "O", "O", "O", "O", "O", "O", "O", "O", "O", "O", "O", "O", "O", "O", "O", "O", "O", "O", "O", "O", "O", "O", "O", "O", "O", "O", "O", "O", "O", "O", "O", "O", "O", "O", "Ti", "Ti", "Ti", "Ti", "Ti", "Ti", "Ti", "Ti", "Ti", "Ti", "Ti", "Ti", "Ti", "Pb", "Pb", "Pb", "Pb", "Pb", "Pb", "Pb", "Pb", "Pb", "Pb", "Pb", "Pb", "Pb"], "cell": [[5.564, 0.0, 0.0], [0.0, 5.564, 0.0], [0.014424, -0.041319, 47.737007]], "positions": [[1.196362, 1.650447, 47.75126], [1.188185, 1.669602, 8.017445], [1.184098, 1.650211, 16.081306], [3.884331, 1.167727, 8.104837], [3.872043, 1.142451, 16.131757], [1.67465, 4.33904, 47.753835], [1.690159, 4.366223, 8.021795], [1.658038, 4.316918, 16.096093], [4.386305, 3.864348, 8.109187], [4.36067, 3.863943, 16.147], [0.083448, 5.672292, 2.113665], [0.079495, 5.545488, 10.139962], [-0.072158, 5.564997, 18.208609], [2.687296, 2.852213, 2.070109], [2.712448, 2.763957, 10.095754], [2.693189, 2.714815, 18.159443], [1.393567, 1.45099, 4.105775], [1.464902, 1.304176, 12.139377], [1.321219, 1.377287, 20.173994], [4.203713, 1.469165, 4.025406], [4.245159, 1.434488, 12.050903], [4.099003, 1.345112, 20.159247], [1.395813, 4.225397, 4.091691], [1.334576, 4.084437, 12.139045], [1.31581, 4.119693, 20.158234], [4.14967, 4.24744, 4.011809], [4.114833, 4.214749, 12.05057], [4.096553, 4.168885, 20.149772], [5.515377, 5.63554, 5.998091], [5.50024, 5.537437, 14.049986], [2.837873, 2.849375, 6.049136], [2.867286, 2.754968, 14.094194], [2.695286, 2.762059, 22.1375], [0.003195, -0.046649, 0.04106], [0.005245, 5.548975, 8.063316], [0.032308, 5.537605, 16.132179], [2.787245, 2.766975, 8.063316], [2.825451, 2.760548, 16.095264], [0.004356, 5.452174, 4.051957], [0.007867, 5.541462, 12.094974], [0.125158, 5.531995, 20.183598], [2.802989, 2.658419, 4.066757], [2.789867, 2.759462, 12.094974], [2.913023, 2.761948, 20.128839], [2.778709, 5.34441, 2.089363], [2.782212, 5.541526, 10.140048], [2.952424, 5.585706, 18.208824], [0.0712, 2.618953, 2.108917], [0.032708, 2.762284, 10.140451], [0.212253, 2.739736, 18.197137], [2.790753, 5.403858, 6.001071], [2.797523, 5.541399, 14.0499], [5.584738, 2.653716, 6.002393], [5.547027, 2.75664, 14.049497], [5.82048, 2.746169, 22.13989], [1.311648, 1.389639, 24.099751], [1.401068, 1.354059, 31.921222], [1.381651, 1.423029, 39.791335], [4.098074, 1.339738, 24.118959], [4.183068, 1.345303, 32.090776], [4.192921, 1.403532, 39.918956], [3.931314, 1.256603, 0.090541], [1.316862, 4.124971, 24.104132], [1.40978, 4.136059, 31.921222], [1.419304, 4.202682, 39.784972], [4.096814, 4.170494, 24.130673], [4.19178, 4.127303, 32.090776], [4.174594, 4.18983, 39.920958], [4.297979, 3.965014, 0.100634], [-0.066469, 5.542984, 26.088824], [0.131874, 5.522988, 33.972375], [0.084492, 5.619331, 41.816452], [2.666639, 2.753722, 26.08665], [2.678974, 2.740988, 33.972375], [2.711639, 2.844275, 41.822321], [1.323688, 1.37769, 28.103935], [1.401068, 1.354059, 36.023527], [1.378882, 1.43544, 43.812593], [4.110715, 1.343418, 28.03589], [4.183068, 1.345303, 35.853974], [4.203096, 1.425659, 43.72852], [1.320511, 4.122472, 28.10095], [1.40978, 4.136059, 36.023527], [1.420725, 4.210428, 43.82851], [4.098442, 4.171685, 28.028477], [4.19178, 4.127303, 35.853974], [4.163583, 4.209669, 43.742831], [5.459973, 5.530235, 22.140475], [5.438058, 5.528785, 30.034773], [5.460974, 5.522374, 37.905127], [5.534419, 5.635831, 45.714127], [2.795822, 2.753715, 30.032603], [2.913874, 2.740374, 37.905127], [2.819437, 2.818513, 45.766824], [0.134922, 5.529223, 24.123028], [0.014424, 5.522681, 32.005999], [0.013423, 5.427051, 39.84689], [2.916261, 2.748439, 24.101671], [2.796424, 2.740681, 32.005999], [2.811923, 2.643493, 39.862933], [2.79661, 2.717262, 0.066245], [0.122988, 5.523492, 28.07123], [0.014424, 5.522681, 35.938751], [0.020853, 5.407879, 43.757885], [2.920631, 2.74073, 28.059894], [2.796424, 2.740681, 35.938751], [2.811744, 2.616662, 43.804005], [3.030976, 5.51498, 26.087703], [2.800593, 5.522223, 33.972375], [2.807071, 5.300039, 41.816638], [0.247735, 2.733631, 26.087925], [5.574255, 2.740223, 33.972375], [5.616093, 2.527267, 41.812918], [3.02351, 5.534502, 22.143195], [2.939608, 5.512241, 30.030376], [2.792255, 5.523139, 37.905127], [2.805568, 5.304722, 45.728747], [0.192283, 2.733271, 30.044108], [0.018593, 2.741139, 37.905127], [0.063582, 2.572885, 45.713831]]}}, "run_times": ["r²SCAN relaxation of a strained layer in the DFT code, 4 runs (20 atoms): 33 to 61 s each on 16 vCPUs (AMD EPYC, Intel Xeon).", "r²SCAN bands and permittivity of a strained layer in the DFT code, 2 runs (20 atoms): 102 to 122 s each on 16 vCPUs (AMD EPYC, Intel Xeon).", "r²SCAN, HSE06, dielectric-dependent hybrid and spin–orbit levels of a strained layer in the DFT code, 2 runs (20 atoms): 115 to 354 s each on 16 vCPUs (AMD EPYC, Intel Xeon).", "r²SCAN relaxation of the superlattice (120 atoms): 671 s on 16 vCPUs (Intel Xeon)."]}